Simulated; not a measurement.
{"material": "P6₃/mmc Dy(0001) on I4/mcm Co₂B(110)", "family": "joints between two conductors", "design": {"substrate": "Co2B", "film": "Dy", "fit": 1}, "method": "One abrupt interface between two stoichiometric slabs in vacuum, at 0 K, with the film strained to the substrate. Indices are on the axes of each space group's standard setting. Each crystal was relaxed beforehand in r²SCAN+rVV10 in VASP. The learned potential PET-MAD ranked its faces and endings, and with D3 chose the arrangement, and but for magnetic metals and some other magnets set the film's thinning and inner displacements and each slab's far face, which DFT holds as they are. r²SCAN+rVV10 in our DFT code (PAW, 480 eV, dipole correction) relaxed up to 6 Å on each side of the interface, and the same atoms of each slab alone, for up to three pairs of endings. The values are those of the pair with the highest work of separation less the cost of its two cuts, which is the potential's less what the bare slabs gain in DFT.", "check_against_measurements": {"summary": "The works were compared with published values for 30 pairs. The 6 pairs of solid elements, whose values rest on estimated surface energies, were 0.27 J/m² off (root mean square), but the 24 of a metal on a carbide, nitride or boride, mostly measured as liquid drops and then raised by 28% (the median by which the solid metals' calculated surface energies exceed their liquids' measured surface tensions), were 1.3 J/m² too high on average, and their differences hardly beat predicting none (1.15 against 1.26 J/m²). The work functions of 41 faces, nearly all of elements, were 0.31 eV off, and 0.11 eV too low on average. Works between other compounds, and the distance, are unchecked. About a fifth of the library was added after this comparison: most of its magnets, ordered alloys and semimetals, every crystal of over 24 atoms, and those with Pr, Nd or a noble gas.", "properties": {"work of separation": {"bar": "missed, with an error in a change of 1.18 J/m², against a bar of 0.45 and 1.44 for predicting no change", "least_change_taken_as_resolved": "1.45 J/m²"}, "contact potential": {"bar": "missed, with an error in a change of 0.41 eV, against a bar of 0.30 and 0.82 for predicting no change", "least_change_taken_as_resolved": "0.45 eV"}}}, "known_limit": "Where our DFT code holds a lanthanide's 4f shell in the core, it uses pslibrary's PAW files with an added f projector. That projector was set by agreement with VASP, so a repeat in VASP isn't wholly independent.", "warnings": ["The 4f electrons of Dy are held in the core, as for a trivalent atom, by pslibrary's PAW files with an added f projector that was set by agreement with VASP.", "Nothing tests how far the two crystals would react in time, or whether this interface could be grown. Other faces, endings or oxygen contents can give very different values."], "substrate": {"formula": "Co2B", "space_group": "I4/mcm", "lattice_lengths_A": [4.914, 4.914, 4.244], "face": "(110)", "cells_in_the_ending": 1, "outer_planes_before_relaxing": "Co₂, Co at 1.2 Å, B₂ at 1.7 Å, Co at 2.3 Å", "on_the_relaxed_bare_face": "each element's outermost atom lies at a depth of 0.0 Å for Co and 1.7 Å for B", "bare_work_function_eV": 4.81}, "film": {"formula": "Dy", "space_group": "P6_3/mmc", "lattice_lengths_A": [3.62, 3.62, 5.563], "face": "(0001)", "cells_in_the_ending": 1, "outer_planes_before_relaxing": "Dy, Dy at 2.8 Å", "note": "The lattice lengths are the unstrained crystal's, and the bare levels the strained film's.", "bare_work_function_eV": 3.39}, "fit": "4 cells of Dy(0001) on 3 of Co₂B(110), with [2-1-10] along [1-10], in 44.2 Å² and 92 atoms; the film is strained by +1.5% and −4.0% in the plane and +1.1% along its normal", "values": {"work_of_separation_J_per_m2": 4.42, "shortest_distance_across_A": 2.54, "contact_potential_eV": -1.42}, "standard_errors": {}, "definitions": {"work_of_separation_J_per_m2": "The energy to part the interface into two relaxed slabs, with the film still strained.", "shortest_distance_across_A": "The shortest distance between an atom of the substrate and one of the film.", "contact_potential_eV": "The film's work function less the substrate's, on the bare faces that join."}, "search": ["the learned potential PET-MAD, with D3's dispersion, relaxed 32 placings of 2 pairs of endings, and has a work of separation of 4.34 J/m² for this one", "Co₂B ends, before relaxing and in one cell of its face, in Co₂, Co at 1.2 Å, B₂ at 1.7 Å, Co at 2.3 Å", "Dy ends, before relaxing and in one cell of its face, in Dy, Dy at 2.8 Å", "the potential has no spin, and was given Ni in place of Co and Y in place of Dy", "in the search, ferromagnetic Co₂B kept its bulk's structure throughout"], "other_endings": ["1 more pair of endings gave no result in DFT"], "bonding": "shortest distance across 2.54 Å (Dy–Co, the film's atom first); contacts within 1.17 times their covalent radii and 0.7 Å of both atoms' shortest: Dy–Co 38.4 per nm² at 2.54–3.20 Å", "structure": {"cell_A": [[-5.931, 3.622, 0.0], [-0.352, -7.243, 0.0], [0.0, 0.0, 40.32]], "symbols": "Co B B Co Co Co Co B B Co Co Co Co B B Co Co Co Co B B Co Co Co Co B B Co Co Co Co B B Co Co Co Co B B Co Co Co Co B B Co Co Co Co B B Co Co Co Co B B Co Co Co Co B B Co Co Co Co B B Co Co Co Dy Dy Dy Dy Dy Dy Dy Dy Dy Dy Dy Dy Dy Dy Dy Dy Dy Dy Dy Dy", "substrate_atoms": 72, "positions_from_the_learned_potential_A": [[-2.59, -0.91, 7.0], [-0.55, -0.91, 7.56], [-1.66, -2.72, 7.56], [-5.55, 0.91, 8.13], [-3.59, -0.3, 9.3], [-1.59, -1.52, 9.3], [-5.55, 0.91, 10.47], [-1.66, -2.72, 11.04], [-0.55, -0.91, 11.04], [-2.59, -0.91, 11.61], [-0.62, -2.11, 12.78], [-4.55, 0.3, 12.78], [-2.59, -0.91, 13.95], [-0.55, -0.91, 14.51], [-1.66, -2.72, 14.51], [-5.55, 0.91, 15.08], [-3.59, -0.3, 16.25], [-1.59, -1.52, 16.25], [-5.55, 0.91, 17.42], [-1.66, -2.72, 17.99], [-0.55, -0.91, 17.99], [-2.59, -0.91, 18.56], [-0.62, -2.11, 19.73], [-4.55, 0.3, 19.73], [-4.45, 2.72, 7.0], [-2.76, -4.53, 7.56], [-3.52, 0.91, 7.56], [-1.83, -6.34, 8.13], [-5.45, 3.33, 9.3], [-3.45, 2.11, 9.3], [-1.48, 0.91, 10.47], [-3.52, 0.91, 11.04], [-2.76, -4.53, 11.04], [-4.8, -4.53, 11.61], [-2.48, 1.52, 12.78], [-0.48, 0.3, 12.78], [-4.45, 2.72, 13.95], [-2.76, -4.53, 14.51], [-3.52, 0.91, 14.51], [-1.83, -6.34, 15.08], [-5.45, 3.33, 16.25], [-3.45, 2.11, 16.25], [-1.48, 0.91, 17.42], [-3.52, 0.91, 17.99], [-2.76, -4.53, 17.99], [-4.8, -4.53, 18.56], [-2.48, 1.52, 19.73], [-0.48, 0.3, 19.73], [-0.73, -4.53, 7.0], [-4.62, -0.91, 7.56], [-5.73, -2.72, 7.56], [-3.69, -2.72, 8.13], [-1.73, -3.92, 9.3], [-5.66, -1.52, 9.3], [-3.69, -2.72, 10.47], [-5.73, -2.72, 11.04], [-4.62, -0.91, 11.04], [-0.73, -4.53, 11.61], [-4.69, -2.11, 12.78], [-2.7, -3.33, 12.78], [-0.73, -4.53, 13.95], [-4.62, -0.91, 14.51], [-5.73, -2.72, 14.51], [-3.69, -2.72, 15.08], [-1.73, -3.92, 16.25], [-5.66, -1.52, 16.25], [-3.69, -2.72, 17.42], [-5.73, -2.72, 17.99], [-4.62, -0.91, 17.99], [-0.73, -4.53, 18.56], [-4.69, -2.11, 19.73], [-2.7, -3.33, 19.73], [-3.73, -1.61, 33.32], [-5.8, -1.65, 30.55], [-3.74, -1.6, 27.66], [-5.72, -1.65, 24.89], [-3.08, -1.23, 21.47], [-0.77, -3.42, 33.32], [-2.84, -3.46, 30.55], [-0.77, -3.41, 27.66], [-2.82, -3.48, 24.58], [-0.65, -3.93, 21.46], [-3.56, 2.02, 33.32], [-5.63, 1.97, 30.55], [-3.56, 2.02, 27.66], [-5.69, 1.94, 24.79], [-4.05, 2.46, 21.44], [-0.59, 0.21, 33.32], [-2.66, 0.16, 30.55], [-0.6, 0.21, 27.66], [-2.7, 0.21, 24.89], [-1.01, -6.82, 22.32]], "relaxed_positions_A": [[-2.59, -0.91, 7.0], [-0.55, -0.91, 7.56], [-1.66, -2.72, 7.56], [-5.55, 0.91, 8.13], [-3.59, -0.3, 9.3], [-1.59, -1.52, 9.3], [-5.55, 0.91, 10.47], [-1.66, -2.72, 11.04], [-0.55, -0.91, 11.04], [-2.59, -0.91, 11.61], [-0.62, -2.11, 12.78], [-4.55, 0.3, 12.78], [-2.59, -0.91, 13.95], [-0.55, -0.91, 14.51], [-1.66, -2.72, 14.51], [-5.55, 0.9, 15.08], [-3.59, -0.3, 16.27], [-1.59, -1.52, 16.26], [-5.55, 0.91, 17.42], [-1.64, -2.69, 18.01], [-0.56, -0.89, 17.96], [-2.6, -0.91, 18.58], [-0.59, -2.02, 19.69], [-4.56, 0.33, 19.61], [-4.45, 2.72, 7.0], [-2.76, -4.53, 7.56], [-3.52, 0.91, 7.56], [-1.83, -6.34, 8.13], [-5.45, 3.33, 9.3], [-3.45, 2.11, 9.3], [-1.48, 0.91, 10.47], [-3.52, 0.91, 11.04], [-2.76, -4.53, 11.04], [-4.8, -4.53, 11.61], [-2.48, 1.52, 12.78], [-0.48, 0.3, 12.78], [-4.45, 2.72, 13.95], [-2.76, -4.53, 14.51], [-3.52, 0.91, 14.51], [-1.84, -6.34, 15.08], [-5.44, 3.32, 16.25], [-3.45, 2.11, 16.26], [-1.47, 0.9, 17.39], [-3.47, 0.94, 17.99], [-2.77, -4.57, 18.01], [-4.79, -4.53, 18.59], [-2.4, 1.45, 19.75], [-0.47, 0.29, 19.74], [-0.73, -4.53, 7.0], [-4.62, -0.91, 7.56], [-5.73, -2.72, 7.56], [-3.69, -2.72, 8.13], [-1.73, -3.92, 9.3], [-5.66, -1.52, 9.3], [-3.69, -2.72, 10.47], [-5.73, -2.72, 11.04], [-4.62, -0.91, 11.04], [-0.73, -4.53, 11.61], [-4.69, -2.11, 12.78], [-2.7, -3.33, 12.78], [-0.73, -4.53, 13.95], [-4.62, -0.91, 14.51], [-5.73, -2.72, 14.51], [-3.69, -2.72, 15.09], [-1.73, -3.91, 16.27], [-5.66, -1.51, 16.25], [-3.7, -2.73, 17.42], [-5.74, -2.72, 17.97], [-4.64, -0.95, 18.01], [-0.74, -4.51, 18.59], [-4.77, -2.18, 19.7], [-2.73, -3.33, 19.65], [-3.73, -1.6, 33.21], [-5.8, -1.64, 30.44], [-3.73, -1.59, 27.54], [-5.75, -1.62, 24.86], [-3.13, -1.24, 21.46], [-0.76, -3.41, 33.21], [-2.83, -3.45, 30.44], [-0.77, -3.4, 27.54], [-2.84, -3.49, 24.57], [-0.64, -3.89, 21.45], [-3.55, 2.03, 33.21], [-5.62, 1.98, 30.44], [-3.56, 2.03, 27.54], [-5.68, 1.94, 24.76], [-4.04, 2.42, 21.44], [-0.59, 0.21, 33.21], [-2.66, 0.17, 30.44], [-0.59, 0.22, 27.54], [-2.72, 0.2, 24.84], [-1.01, -6.82, 22.33]], "largest_force_eV_per_A": 0.076}, "run_times": ["structure search with the learned potential PET-MAD and D3 (92 atoms): 134 s on 16 vCPUs (AMD EPYC).", "r²SCAN+rVV10 relaxation of a slab in our DFT code (92 atoms): 5,666 s on 16 vCPUs (AMD EPYC).", "r²SCAN+rVV10 relaxation of a slab in our DFT code, 4 runs (20 to 92 atoms): 112 to 2,029 s each on 16 vCPUs (AMD EPYC, Intel Xeon).", "r²SCAN+rVV10 single point of a slab in our DFT code (92 atoms): 1,201 s on 60 vCPUs (Intel Xeon).", "r²SCAN+rVV10 single point of a slab in our DFT code, 3 runs (20 to 72 atoms): 64 to 1,078 s each on 16 vCPUs (AMD EPYC, Intel Xeon).", "a step, with no result: 20,402 s on 16 vCPUs (AMD EPYC)."]}